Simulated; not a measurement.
{"formula": "Pb(NH3)2Br2", "space_group": "C2/m", "property": "relaxed structure and formation energy", "method": {"name": "r²SCAN+rVV10", "program": "dft", "known_error": "On molecular and organic crystals with hydrogen in our tests, none with a Hubbard U, it put 14 formation energies 0.1 eV per atom below their measured enthalpies, and made volumes 5% too small, on average. Its competing phases and elements may have used any of our builds. Put on one zero, their energies agreed within 0.13 meV per atom in nine of ten, but about one magnetic run in fifty ended in another state."}, "notes": ["A learned potential took the relaxation's first steps, and DFT finished it. No distortion of lower symmetry was looked for, except any that an order of spins or orbitals brings, so the crystal may be unstable against one.", "The values with spin–orbit coupling rest on a further run, with no atom moved. All the others leave it out. In our tests on four compounds of Pb, formation energies lay 0.12 eV per atom below measured enthalpies on average without the coupling, and 0.03 below with it.", "The hull is built from a list of measured and predicted phases of these elements, in the same method. Most of those were relaxed by a learned potential and then loosely by DFT, which in a few left the potential's cell as it was.", "Without spin–orbit coupling, which lowers free atoms of Tl, Pb, Bi and Po, the cohesive energy is too high.", "The formation energy leaves out zero-point energy, which matters with so much hydrogen, and in our tests those of compounds rich in N–H bonds lay 0.06 to 0.19 eV per atom below their measured enthalpies.", "A label such as H1 counts that element's sites, in the structure's order.", "The formation energy is relative to fcc Pb, N₂ molecules, H₂ molecules and solid Br₂.", "Our list of phases has no other structure of this formula, so none was compared.", "Without spin–orbit coupling, the gap in r²SCAN+rVV10 of a halide of Tl or Pb is typically about 10% too narrow.", "With spin–orbit coupling a gap in r²SCAN+rVV10 is usually too narrow, so it needn't be nearer the real one than the gap without."], "structure": {"cell": {"a": 13.657, "b": 4.434, "c": 6.071, "beta": 97.42}, "sites": [["Pb", "2a", 0, 0, 0], ["N", "4i", 0.1381, 0, 0.349], ["H", "4i", 0.2048, 0, 0.2908], ["H", "8j", 0.1353, 0.1832, 0.449], ["Br", "4i", 0.3835, 0, 0.1882]], "relaxed_in": "r²SCAN+rVV10", "before_relaxation": {"source": "a guess, made by putting other elements into another crystal's structure, and relaxing or resizing it with learned potentials", "space_group": "C2/m", "cell": {"a": 13.837, "b": 4.516, "c": 6.168, "beta": 95.97}, "sites": [["Pb", "2a", 0, 0, 0], ["N", "4i", 0.135, 0, 0.339], ["H", "4i", 0.2022, 0, 0.286], ["H", "8j", 0.1303, 0.1797, 0.4364], ["Br", "4i", 0.3891, 0, 0.1997]]}}, "values": {"formation_energy_eV_per_atom": -0.573, "energy_above_hull_meV_per_atom": 0, "cohesive_energy_eV_per_atom": 3.27, "band_gap_eV": 3.43, "gap_is_direct": false, "least_direct_gap_eV": 3.64, "density_g_per_cm3": 3.65, "volume_Å3_per_atom": 16.57, "magnetic_order": "none", "formation_energy_with_spin_orbit_eV_per_atom": -0.546, "band_gap_with_spin_orbit_eV": 2.99, "least_direct_gap_with_spin_orbit_eV": 3.2, "dimensions_of_bonding": 1, "is_polar": false, "nearest_neighbours_Å": {"N–H": 1.02, "H–Br": 2.6, "Pb–N": 2.65}, "neighbours": {"Pb": "2 N at 2.65 Å (180° apart) and 4 Br at 3.04 Å [PbN₂Br₄ octahedron, angles 86 to 94°]", "N": "3 H at 1.02 Å and 1 Pb at 2.65 Å", "H1": "1 N at 1.02 Å, facing 1 Br at 2.60 Å (N–H···Br 174°)", "H2": "1 N at 1.02 Å, facing 1 Br at 2.65 Å (N–H···Br 159°)", "Br": "3 H (1 at 2.60 and 2 at 2.65 Å) (bonded to other atoms) and 2 Pb at 3.04 Å (Pb–Br–Pb 94°)"}, "lowest_mixture_of_other_formulas": [{"formula": "NH4Br", "space_group": "P-43m", "share_of_atoms": 0.818, "formation_energy_eV_per_atom": -0.6, "structure_is_from": "the Materials Project"}, {"formula": "PbBr2", "space_group": "Pnma", "share_of_atoms": 0.068, "formation_energy_eV_per_atom": -1.055, "structure_is_from": "the Materials Project"}, {"formula": "Pb", "share_of_atoms": 0.068}, {"formula": "N2", "space_group": "P4_2/mnm", "share_of_atoms": 0.045, "formation_energy_eV_per_atom": -0.047, "structure_is_from": "the Materials Project"}], "energy_above_that_mixture_meV_per_atom": -9}, "notes_on_the_results": {"notes": ["Through its 2 N and 4 Br, Pb shares edges with 2 Pb.", "The strongest bonds, judged by their lengths, form chains, and the shortest contact between those is H–Br at 2.60 Å. Between atoms other than H it is N–Br at 3.61 Å.", "The relaxed crystal is itself among the listed phases, one built by analogy with a form of SrN₂H₆Br₂.", "No moments survive from a start with parallel spins.", "The band gap is indirect, from a point near k = (1, 0.37, 0) to the zone-boundary point k = (1, 0, 0). The least direct gap lies at the zone-boundary point k = (1, 0, −0.5). Here k is in the reciprocal axes of the conventional cell."]}, "run_times": {"relaxation_and_ground_state": ["The learned potential PET-MAD, first guess at the structure, which DFT may not use (11 atoms): 14 s on 4 vCPUs (Intel Xeon).", "r²SCAN+rVV10 single point, 2 runs (11 atoms): 5 s (36 k-points) and 9 s (50 k-points, spin-polarised) on 4 vCPUs (AMD EPYC).", "r²SCAN+rVV10 relaxation, 2 runs (11 atoms): 11 s (50 k-points, 12 steps) and 19 s (240 k-points, 2 steps) on 16 vCPUs.", "r²SCAN+rVV10 single point with band energies (11 atoms, 50 k-points, bands at 103 k-points): 7 s on 16 vCPUs (Intel Xeon).", "r²SCAN+rVV10 single point with band energies (11 atoms, 50 k-points, bands at 36 k-points): 9 s on 4 vCPUs (AMD EPYC).", "r²SCAN+rVV10+SOC single point with band energies, 2 runs (11 atoms, 36 k-points): 6 s (bands at 11 k-points) and 6 s (with a search for the band edges over many further k-points) on 16 vCPUs (AMD EPYC).", "Together these used 16 vCPU-minutes."]}}